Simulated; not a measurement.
{"formula": "SrB6", "space_group": "Pm-3m", "property": "relaxed structure and ground state", "method": {"name": "revPBE+D3", "program": "dft", "in_general": "The crystal is relaxed with density functional theory in a plane-wave PAW code, using revPBE+D3, with spin. That is revPBE, a GGA functional, with the D3(BJ) correction for dispersion forces. DFT starts from a learned potential's guess (PET-MAD or PET-OMat) where that lies near the starting structure, and from the starting structure too where the guess goes far. A few collinear magnetic orders are tried wherever a moment survives, and the relaxation keeps the starting symmetry unless such an order lowers it. All this is at 0 K, for perfectly ordered crystals, without zero-point energy, spin–orbit coupling or a Hubbard U."}, "values": {"volume_Å3_per_atom": 10.29, "density_g_per_cm3": 3.52, "formation_energy_eV_per_atom": -0.467, "band_gap_eV": 0.0, "magnetic_order": "none"}, "structure": {"cell": {"a": 4.161}, "sites": [["Sr", "1a", 0, 0, 0], ["B", "6f", 0.2024, 0.5, 0.5]], "relaxed_in": "revPBE+D3", "starting_structure": "a measured one from the Crystallography Open Database", "before_relaxation": {"space_group": "Pm-3m", "cell": {"a": 4.19}, "sites": [["Sr", "1a", 0, 0, 0], ["B", "6f", 0.207, 0.5, 0.5]]}}, "measured": ["Measured at an unlisted temperature: a = 4.190 Å (Wyckoff, The Structure of Crystals, supplement to the second edition, 1935; COD 5910016). Cells that old were often given in kX units, and so may be 0.2% too short. The relaxed volume is 2.1% smaller. In the measured cell, the relaxed fractional coordinates put every atom within 0.02 Å of its measured place."], "notes_on_the_results": {"notes": ["Relaxed SrB₆: space group Pm-3m, 7 atoms in the primitive cell, 10.29 Å³ per atom, 3.52 g/cm³", "Neighbours: Sr has 24 B at 3.06 Å. B has 5 B (1 at 1.68 and 4 at 1.75 Å) and 4 Sr at 3.06 Å.", "Formation energy: −0.467 eV per atom, from fcc Sr (space group Fm-3m) and α-rhombohedral B (space group R-3m).", "Magnetism: no moments survive from a start with parallel spins.", "Band gap (revPBE+D3): none, as the valence and conduction bands overlap, by at least 0.03 eV. The density of states at the Fermi level, averaged over about 0.1 eV, is 0.02 per eV per atom."]}, "run_times": {"this_calculation": ["The learned potential PET-MAD, first guess at the structure, which DFT may not use (7 atoms): 11 s on 4 vCPUs (Intel Xeon).", "revPBE+D3 single point, 4 runs (7 atoms): from 3 s (128 k-points, spin-polarised) to 3 s (500 k-points, light settings) on 4 vCPUs (AMD EPYC), summing to 12 s.", "revPBE+D3 relaxation (7 atoms, 500 k-points, 6 steps): 3 s on 4 vCPUs (AMD EPYC).", "revPBE+D3 single point with band energies, 4 runs (7 atoms, 686 k-points): from 3 s (bands at 119 k-points) to 5 s (bands at 340 k-points) on 4 vCPUs (AMD EPYC), summing to 14 s.", "s-dftd3, D3 dispersion energies at several volumes (7 atoms): 1 s on 4 vCPUs (AMD EPYC).", "Together these used 2.7 vCPU-minutes."]}}